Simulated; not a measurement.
{"formula": "Ca3SnSe4", "space_group": "P4/mmm", "property": "infrared spectrum", "method": {"name": "r²SCAN+rVV10, from the harmonic vibrations at Γ and the Born charges, with the response to a field in r²SCAN", "program": "dft", "known_error": "In our tests of r²SCAN on 200 measured infrared and Raman lines of 41 crystals, half of the frequencies were within 1.6% and nine in ten within 7%, soft ones worst, but no intensity was compared with a measurement."}, "notes": ["By symmetry, the optical modes are 2A1g + 2Eg, seen in Raman spectra alone; and 5A2u + 5Eu, seen in infrared spectra alone.", "Only a few kinds of bond are examined in naming a mode's motion, so it may also stretch others.", "The lines are at their harmonic, transverse frequencies. Stability away from Γ wasn't calculated. Intensities are areas, averaged over directions and for a mole of the formula as it's written. A relative one has the largest as 100, and is null where symmetry forbids the line. Brackets give the direction of the field that is absorbed. Only the main shares of the kinetic energy are given.", "The values leave out spin–orbit coupling."], "caution": "The crystal's structure or ground state is in some doubt; see the notes after the results.", "structure": {"cell": {"a": 4.193, "c": 11.908}, "sites": [["Ca", "1a", 0, 0, 0], ["Ca", "2h", 0.5, 0.5, 0.2494], ["Sn", "1b", 0, 0, 0.5], ["Se", "1c", 0.5, 0.5, 0], ["Se", "1d", 0.5, 0.5, 0.5], ["Se", "2g", 0, 0, 0.2478]], "relaxed_in": "r²SCAN+rVV10", "starting_structure": "a calculated one, made by putting other elements into a structure from the Materials Project or the Crystallography Open Database and relaxing it with the learned potential PET-OMat"}, "values": {"infrared_active_lines": 10, "strongest_line_cm-1": 37, "its_intensity_km_per_mol": 1389, "total_intensity_km_per_mol": 3526, "highest_polar_longitudinal_frequency_cm-1": 252, "lines": [{"frequency_cm-1": 37, "symmetry": "Eu (⊥ c)", "relative_intensity": 100, "raman_active": false, "kinetic_energy": "Se 73%, Sn 26%"}, {"frequency_cm-1": 48, "symmetry": "Eu (⊥ c)", "relative_intensity": 4, "raman_active": false, "kinetic_energy": "Sn 52%, Se 36%"}, {"frequency_cm-1": 58, "symmetry": "Eg", "relative_intensity": null, "raman_active": true, "kinetic_energy": "Se 69%, Ca 31%"}, {"frequency_cm-1": 78, "symmetry": "Eu (⊥ c)", "relative_intensity": 0, "raman_active": false, "kinetic_energy": "Se 70%, Ca 30%"}, {"frequency_cm-1": 83, "symmetry": "A2u (∥ c)", "relative_intensity": 14, "raman_active": false, "kinetic_energy": "Sn 62%, Se 35%"}, {"frequency_cm-1": 114, "symmetry": "A2u (∥ c)", "relative_intensity": 1, "raman_active": false, "kinetic_energy": "Se 79%, Ca 17%"}, {"frequency_cm-1": 136, "symmetry": "A1g", "relative_intensity": null, "raman_active": true, "kinetic_energy": "Se 82%, Ca 18%"}, {"frequency_cm-1": 151, "symmetry": "A2u (∥ c)", "relative_intensity": 14, "raman_active": false, "kinetic_energy": "Se 83%"}, {"frequency_cm-1": 182, "symmetry": "Eu (⊥ c)", "relative_intensity": 80, "raman_active": false, "kinetic_energy": "Ca 67%, Se 33%", "motion": "stretches Ca–Se"}, {"frequency_cm-1": 185, "symmetry": "Eg", "relative_intensity": null, "raman_active": true, "kinetic_energy": "Ca 69%, Se 31%", "motion": "stretches Ca–Se"}, {"frequency_cm-1": 186, "symmetry": "A2u (∥ c)", "relative_intensity": 31, "raman_active": false, "kinetic_energy": "Ca 67%, Se 32%", "motion": "stretches Ca–Se"}, {"frequency_cm-1": 186, "symmetry": "Eu (⊥ c)", "relative_intensity": 4, "raman_active": false, "kinetic_energy": "Ca 69%, Se 31%", "motion": "stretches Ca–Se"}, {"frequency_cm-1": 203, "symmetry": "A2u (∥ c)", "relative_intensity": 7, "raman_active": false, "kinetic_energy": "Ca 81%", "motion": "stretches Ca–Se"}, {"frequency_cm-1": 206, "symmetry": "A1g", "relative_intensity": null, "raman_active": true, "kinetic_energy": "Ca 82%, Se 18%", "motion": "stretches Ca–Se"}]}, "ground_state": {"method": "r²SCAN+rVV10", "program": "dft", "energy_above_hull_meV_per_atom": 22, "magnetic_order": "none"}, "notes_on_the_results": {"notes": ["The Born charges, as means over directions and each element's atoms, are 2.31 for Ca, 5.17 for Sn and −3.03 for Se. A line's dipole needn't follow from the mean Born charges, since their principal values run from 3.57 to 5.97 for Sn and from −6.09 to −1.71 for Se.", "The remaining notes are on the crystal's structure and ground state.", "In r²SCAN+rVV10, a gap as narrow as this crystal's is often half the real one, or less."]}, "run_times": {"this_property": ["r²SCAN+rVV10 finite-difference Γ-point phonons with their ground state (8 atoms, 196 k-points): 84 s on 4 vCPUs (AMD EPYC 9R45).", "r²SCAN+rVV10 finite-difference Γ-point phonons with their ground state (8 atoms, 726 k-points): 2.2 min on 16 vCPUs (AMD EPYC).", "r²SCAN DFPT permittivity and Born charges with their ground state (8 atoms, 196 k-points, 1,280-point k-mesh for the density and further k-points of its own for the field's response): 5.0 min on 4 vCPUs (AMD EPYC 9R45).", "Together these used 61 vCPU-minutes."]}}